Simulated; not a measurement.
{"formula": "Ba2Au4InGa3", "space_group": "P-4m2", "property": "plasma frequency and Fermi velocity", "method": {"name": "r²SCAN", "program": "The DFT code and BoltzTraP2 26.3.1", "known_error": "In our tests on 28 metals, its plasma frequencies missed the measured ones by 13% in the median and were mostly too high, most of all in the magnets Fe and FeSn, at 1.7 and 2.6 times the measured."}, "notes": ["BoltzTraP2 interpolated the bands from 594 irreducible k-points. The sums over the Fermi surface are at 300 K, without spin–orbit coupling. The plasma frequency is Drude's, unscreened. All electrons are taken to have one mean free path λ, which isn't calculated. Correlations that make electrons heavier are left out."], "values": {"plasma_frequency_eV": 4.53, "rms_fermi_velocity_1e5_m_per_s": 5.71, "resistivity_times_mean_free_path_1e-16_ohm_m2": 15.5, "lowest_plasma_frequency_eV": 3.94, "highest_plasma_frequency_eV": 4.8, "resistivity_times_mean_free_path_along_best_axis_1e-16_ohm_m2": 12.8, "resistivity_times_mean_free_path_along_worst_axis_1e-16_ohm_m2": 27.1}, "structure": {"cell": {"a": 4.742, "c": 10.523}, "sites": [["Ba", "2g", 0, 0.5, 0.244], ["Au", "1a", 0, 0, 0], ["Au", "1b", 0.5, 0.5, 0], ["Au", "2g", 0, 0.5, 0.6378], ["In", "1c", 0.5, 0.5, 0.5], ["Ga", "1d", 0, 0, 0.5], ["Ga", "2g", 0, 0.5, 0.8863]], "relaxed_in": "r²SCAN", "starting_structure": "a calculated one from the Alexandria database"}, "ground_state": {"method": "r²SCAN", "program": "dft", "energy_above_hull_meV_per_atom": 6, "magnetic_order": "none"}, "notes_on_the_results": {"notes": ["The plasma frequency is 4.80 eV in the ab plane and 3.94 along c, with a root mean square of 4.53. On their own k-mesh, these sums have 0.57 states per eV and atom at the Fermi level.", "The resistivity times λ is 12.8 × 10⁻¹⁶ Ω m² in the ab plane and 27.1 along c, with a harmonic mean of 15.5."]}, "run_times": {"this_property": ["r²SCAN single point with band energies (10 atoms, 196 k-points, bands at 40 k-points): 36 s on 4 vCPUs (AMD EPYC).", "r²SCAN single point with band energies, 6 runs (10 atoms, 196 k-points): from 18 s (bands at 228 k-points) to 49 s (bands at 320 k-points) on 16 vCPUs (AMD EPYC), summing to 3.4 min.", "BoltzTraP2, band interpolation and Boltzmann transport, 4 runs (10 atoms): from 6 s (7 bands, 40 irreducible k-points) to 8 s (8 bands, 228 irreducible k-points) on 4 vCPUs (AMD EPYC), summing to 28 s.", "Together these used 58 vCPU-minutes."]}}